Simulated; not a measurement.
{"formula": "KTi2Cl7", "space_group": "P2_1/m", "property": "relaxed structure and formation energy", "method": {"name": "r²SCAN+U+rVV10 (U = 1.4 eV on Ti)", "program": "dft", "known_error": "On oxides and halides with a U in our tests, it missed measured formation enthalpies by 0.03 eV per atom and volumes by 2% on average. Its competing phases and elements may have used any of our builds. Put on one zero, their energies agreed within 0.13 meV per atom in nine of ten, but about one magnetic run in fifty ended in another state."}, "notes": ["The hull is built from a list of measured and predicted phases of these elements, in the same method. Most of those were relaxed by a learned potential and then loosely by DFT, which in a few left the potential's cell as it was.", "The energies of the metals with a U, and of O₂, F₂ and Cl₂, each have a shift that is fitted to measured formation enthalpies.", "A label such as Cl1 counts that element's sites, in the structure's order.", "The formation energy is relative to bcc K, Ti's fitted energy and Cl₂'s fitted energy.", "Our list of phases has no other structure of this formula, so none was compared.", "In our tests on five chlorides and bromides, the gap in r²SCAN with a U was up to 1.5 eV too narrow.", "r²SCAN+U+rVV10 can choose the wrong magnetic order, or give one to a crystal that really has none.", "A U can give moments to a compound with one d electron that really has none, as it does the metal SrVO₃, and VO₂, whose ions really pair."], "caution": "Some of these results are doubtful; see the notes after them.", "structure": {"cell": {"a": 6.182, "b": 11.52, "c": 7.008, "beta": 90.83}, "sites": [["K", "2e", 0.0607, 0.25, 0.367], ["Ti", "4f", 0.4007, 0.1086, 0.8507], ["Cl", "2e", 0.0965, 0.25, 0.8652], ["Cl", "2e", 0.5496, 0.25, 0.6192], ["Cl", "2e", 0.5576, 0.25, 0.0876], ["Cl", "4f", 0.2384, 0.503, 0.6241], ["Cl", "4f", 0.2631, 0.0016, 0.1231]], "relaxed_in": "r²SCAN+U+rVV10 (U = 1.4 eV on Ti)", "before_relaxation": {"source": "a guess, made by putting other elements into another crystal's structure, and relaxing or resizing it with learned potentials", "space_group": "P2_1/m", "cell": {"a": 6.405, "b": 11.074, "c": 7.075, "beta": 94.05}, "sites": [["K", "2e", 0.0501, 0.25, 0.4123], ["Ti", "4f", 0.4116, 0.0992, 0.8862], ["Cl", "2e", 0.1209, 0.25, 0.9003], ["Cl", "2e", 0.5229, 0.25, 0.6486], ["Cl", "2e", 0.5825, 0.25, 0.1047], ["Cl", "4f", 0.2291, 0.5036, 0.6509], ["Cl", "4f", 0.2674, 0.0005, 0.1411]]}}, "values": {"formation_energy_eV_per_atom": -1.983, "energy_above_hull_meV_per_atom": 2, "band_gap_eV": 1.87, "gap_is_direct": true, "least_direct_gap_eV": 1.87, "density_g_per_cm3": 2.55, "volume_Å3_per_atom": 24.95, "magnetic_order": "antiferromagnetic", "kind_of_order_is_decided_in_this_method": true, "net_moment_μB_per_formula_unit": 0.0, "dimensions_of_bonding": 3, "is_polar": false, "nearest_neighbours_Å": {"Ti–Cl": 2.27, "K–Cl": 3.39}, "neighbours": {"K": "12 Cl at 3.39 to 3.67 Å [KCl₁₂ anticuboctahedron]", "Ti": "6 Cl at 2.27 to 2.51 Å [TiCl₆ octahedron, uneven bonds, angles 80 to 97°]", "Cl1, Cl2 and Cl3": "2 Ti at 2.49 to 2.51 Å (81 to 82° apart) and 2 K at 3.48 to 3.67 Å", "Cl4": "1 Ti at 2.27 Å and 2 K at 3.39 and 3.59 Å", "Cl5": "2 Ti at 2.44 Å (91° apart) and 1 K at 3.57 Å"}, "shortest_distances_of_other_pairs_Å": {"Ti–Ti": 3.26}, "lowest_mixture_of_other_formulas": [{"formula": "TiCl3", "space_group": "P-1", "share_of_atoms": 0.667, "formation_energy_eV_per_atom": -1.898, "structure_is_from": "the Materials Project"}, {"formula": "K3TiCl6", "space_group": "P2_1/c", "share_of_atoms": 0.333, "formation_energy_eV_per_atom": -2.157, "structure_is_from": "the Materials Project"}], "energy_above_that_mixture_meV_per_atom": 2}, "notes_on_the_results": {"notes": ["DFT reaches this structure both by itself and after a learned potential has taken the relaxation's first steps. No distortion of lower symmetry was looked for, except any that an order of spins or orbitals brings, so the crystal may be unstable against one.", "Through its 6 Cl, Ti shares a face with 1 Ti, and an edge with 1 Ti. That count leaves out K.", "Occupations of the d shells' natural orbitals, out of 1 for each spin, with U = 1.4 eV on Ti: Ti, majority 0.98, 0.29, 0.21, 0.13, 0.12 and minority 0.25, 0.20, 0.10 × 2, 0.06.", "The electrons with a U may settle in several states, and this is the lowest that a search found in this cell.", "The band gap is direct, at Γ. The valence bands are as high at the zone-boundary point k = (0, 0, 0.5), to within 0.01 eV. The conduction bands are as low at a point near k = (0.28, 0, 0), to within 0.01 eV. Here k is in the reciprocal axes of the conventional cell."]}, "run_times": {"relaxation_and_ground_state": ["The learned potential PET-MAD, first guess at the structure, which DFT may not use (20 atoms): 16 s on 4 vCPUs (AMD EPYC).", "r²SCAN+U+rVV10 single point, 20 runs (spin-polarised): from 9 s (20 atoms, 16 k-points, light settings) to 28 s (40 atoms, 8 k-points, light settings) on 16 vCPUs, summing to 5.5 min.", "r²SCAN+U+rVV10 single point, 3 runs (20 atoms, light settings): from 10 s (18 k-points) to 21 s (12 k-points, spin-polarised) on 4 vCPUs (AMD EPYC), summing to 50 s.", "r²SCAN+U+rVV10 search for the lowest filling of the orbitals, 3 runs (20 atoms, 6 k-points, spin-polarised, light settings): 44 s to 12 min each on 4 vCPUs (AMD EPYC), summing to 22 min.", "r²SCAN+U+rVV10 single point, 2 runs (20 atoms, 18 k-points, spin-polarised): 30 to 32 s each on 16 vCPUs (AMD EPYC).", "r²SCAN+U+rVV10 relaxation, 6 runs (20 atoms, spin-polarised): from 24 s (12 k-points, 6 steps) to 54 s (72 k-points, 2 steps) on 16 vCPUs (Intel Xeon), summing to 3.8 min.", "r²SCAN+U+rVV10 single point with band energies, 2 runs (20 atoms, 72 k-points, spin-polarised): 51 s (bands at 76 k-points) and 74 s (bands at 35 k-points) on 16 vCPUs.", "Together these used 4.9 vCPU-hours."]}}